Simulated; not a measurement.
{"formula": "YMg4Rh", "space_group": "Pmma", "property": "orbital make-up of the electronic states", "method": {"name": "r²SCAN, with Löwdin's projections of the states", "program": "our DFT code", "known_error": "In our tests on 61 crystals, our DFT code and VASP agreed within 0.05 eV on a centre and 1 point on a share nine times in ten, but another choice of orbitals often changes a share by 10 to 60% of itself, and typically moves a centre by 0.1 eV, or by 0.3 for an early metal's d and 0.7 for a metal's p."}, "notes": ["Our DFT code projects the states on free atoms' orbitals, made orthogonal by Löwdin's method, and our own script averages over energy, so counts and shares are approximate.", "A shell's centre is the mean energy of the middle 80% of its filled states, over all its element's atoms, and its marks are the means around their 10% and 90% points. Its count includes its share of the bonds, so a formally empty shell has one too.", "Energies are from the Fermi level, and states are counted down to −12 eV, or −17 for Y 4d. A shell may have gaps between its marks, so its centre is a mean and needn't be a level. Weight in a distant band can pull a mark far out, and the centre too.", "Densities of states are of both spins, and are converged to about 5%, except beside narrow peaks and in dips. Those at the Fermi level are averaged over about 0.1 eV, so beside a steep edge they take in its tail.", "The d shell of Y is wide enough to take in part of the neighbours' states, so its weight in the filled states and at the Fermi level can be too high."], "caution": "Some of these results are doubtful; see the notes after them.", "values": {"filled_shells": {"Y 4d": {"electrons_per_atom": 2.4, "centre_eV": -1.47, "lower_mark_eV": -3.4, "upper_mark_eV": -0.2}, "Rh 4d": {"electrons_per_atom": 8.9, "centre_eV": -2.33, "lower_mark_eV": -3.2, "upper_mark_eV": -1.3}}, "states_at_the_fermi_level_per_eV_per_atom": 0.59, "mean_states_per_eV_per_atom_in_ranges_from_the_fermi_level": {"−1.5 to 0 eV": 0.53, "−0.3 to 0 eV": 0.55, "0 to 0.3 eV": 0.54, "0 to 1.5 eV": 0.48}, "shares_at_the_fermi_level_percent": {"Y 4d": 35, "Rh 4d": 12, "the rest": 53}, "states_at_the_fermi_level_per_eV_per_atom_of_its_element": {"Y 4d": 1.25, "Rh 4d": 0.43}}, "structure": {"cell": {"a": 8.432, "b": 4.267, "c": 7.345}, "sites": [["Y", "2e", 0.25, 0, 0.4108], ["Mg", "2a", 0, 0, 0], ["Mg", "2f", 0.25, 0.5, 0.0422], ["Mg", "4j", 0.0641, 0.5, 0.6966], ["Rh", "2e", 0.25, 0, 0.7828]], "relaxed_in": "r²SCAN", "starting_structure": "a calculated one from the Alexandria database"}, "ground_state": {"method": "r²SCAN", "program": "our DFT code", "energy_above_hull_meV_per_atom": 32, "magnetic_order": "none"}, "notes_on_the_results": {"notes": ["Within 1.5 eV of the Fermi level the density of states, per eV and atom and averaged over about 0.1 eV, is highest (0.82) at the lower end of that range. Within 1.5 eV of the Fermi level it is lowest (0.31) at +1.20 eV.", "The rest of the states lies in shells that aren't named, such as most elements' outer s, or in no orbital, as between the atoms. At the Fermi level it is so large that the named shells are a poor description. Most metals' empty p shells aren't projected on, so their neighbours' counts and shares take in part of that weight."]}, "run_times": {"this_property": ["Our DFT code, r²SCAN single point with density of states (12 atoms, 200 k-points, 1,080-point k-mesh for the density of states): 23 s on 16 vCPUs (AMD EPYC)."]}}